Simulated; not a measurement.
{"film": "amorphous In–Ga oxide (In:Ga = 3:1)", "defect": "an oxygen vacancy", "method": "Plane-wave PAW DFT in VASP 6.6.1, with the potentials In_d, Ga_d_GW, Zn, O and H, at 450 eV, in a periodic amorphous cell of about 72 metal atoms, made self-consistent at the one k-point (¼, ¼, ¼). Each run begins with a rough one in PBEsol, which in a charged cell gives a BRMIX warning, as it starts from neutral atoms. Every run is a single point at a structure that r²SCAN relaxed in our DFT code, in a cell that a learned potential had quenched. A defect's structure is a minimum from a search about one site. It needn't be the lowest there, nor its charge the stable one. The cell has one defect for about 100 O, and a uniform background cancels any charge. Its O are matched to the perfect film's by the least movement, which also names any vacant site, and a distance from the defect is from the nearest of that site and its H. r²SCAN and LAK are meta-GGAs, and HSE06 is a screened hybrid. A quadrupole coupling, as NMR sees it, is C_Q = eQV_zz/h, where V_zz is the largest principal value in size of the electric field gradient at the nucleus, with the atoms at rest and no spin. η is that tensor's asymmetry, from 0 to 1, and near 1 the sign of C_Q means little. Q is 2.85783 for ²H, −25.58 for ¹⁷O, 772 for ¹¹⁵In, 107 for ⁷¹Ga and 122 for ⁶⁷Zn, in mb (Pyykkö, Mol. Phys. 116, 1328, 2018), the last good to 8%. The cores are frozen, so their polarisation is left out. The atoms described are any H, any hydroxyl's O, the nearest metal to any H on metal and, where electrons are trapped, the nearby metal or pair of metals whose spheres gain most s electrons in r²SCAN. Beside an H, those must also match the metals that hold the electrons in our DFT code. If that leaves no O or no metal, the most changed one is added, which is that within 4 Å whose 1s level the defect moves most, up or down. In, Ga and Zn count as bonded to O within 2.65, 2.35 and 2.5 Å, and to H within 2.45, 2.2 and 2.25, and H to O within 1.3.", "film's_making": "The film is modelled by 8 cubic, periodic and stoichiometric cells of 180 atoms, with no surface and no hydrogen of their own. A learned potential cooled each from a melt, at 10 K/ps from 1,900 to 700 K, at no pressure. r²SCAN relaxed the cells to zero pressure, though a cube keeps a shear stress of about 1 GPa, and aged them: it put a vacancy (neutral, and +2) or a proton at each O, or a hydride beside each metal atom, relaxed, undid that and relaxed again, and kept any form that was over 0.04 eV lower with no O–O or metal–metal bond. A wider search can still find lower ones. A sputtered or ALD film isn't made so, and its structure may differ.", "known_errors": "Against PySCF's r²SCAN with all electrons in 11 small molecules, the gradients at In, Ga and Zn were on average 10 to 12% too small with the usual potentials, and 2 to 4% with semicore ones, which free the next s and p shells. With either they were about 4% too small at O, and 3% too large at H. In four cells of amorphous InGaZnO₄, semicore potentials raised In's by 10%, Ga's by 9% and Zn's by 4%. No value here is corrected for that. In five defects' cells with the usual potentials, a cutoff of 600 eV or four k-points moved an element's in r²SCAN by under 1% on average. No larger cell was tried, and no second code has repeated a film.", "lab_check": "Against seven measured couplings of Zn, Ga and O in crystalline oxides and hydroxides, r²SCAN's median miss was 20%, which misses our bar of 15%, LAK's 20% and HSE06's 18%. r²SCAN's were 20 to 26% too small at three Ga, 43% at the one Zn, and up to 17% too large at three O. With semicore potentials, which we tried afterwards, its median miss was 18%. We found none at In or H, or in a film.", "series": "Quadrupole couplings: oxygen vacancies in amorphous In–Ga oxide (In:Ga = 3:1)", "cell": {"name": "cell 6, site 172", "atoms_with_no_defect": "In54 Ga18 O108", "side_Å": 13.28, "film's_density_g/cm³": 6.51}, "charge": "+2", "metals_about_the_vacant_site_in_the_perfect_film": "In3Ga", "atoms_within_4_Å_of_the_defect_or_described_below,_by_their_numbers_in_this_cell,_xyz_in_Å": "the vacant site: 0.00 0.00 0.00; O 90: 1.38 -0.67 1.57; In 11: 0.03 -1.52 -1.63; Ga 63: -0.87 1.73 -1.14; O 73: -2.15 0.77 0.07; In 26: -1.61 -0.87 1.44; O 118: -0.59 0.32 -2.29; In 17: 1.06 1.39 1.82; O 99: -0.93 -2.46 0.04; O 91: -0.38 2.67 0.44; O 87: -0.84 0.86 2.56; O 113: 2.08 -1.09 -1.81; O 105: 2.23 2.06 0.34; In 13: 3.07 -1.05 0.33; O 164: 0.67 2.60 -2.12; In 42: -2.11 2.56 1.66; O 82: -0.87 -2.05 2.99; Ga 69: -3.72 0.16 -0.78; O 144: -1.68 -2.18 -2.75; O 93: -3.67 -1.55 -0.19; O 111: 2.51 -3.08 0.35", "about_this_form": ["This form is a minimum in r²SCAN, but not in HSE06. Relaxing it in HSE06 in our DFT code led to another structure, with a move of 0.6 Å and a formation energy about 0.1 eV lower. All values here, HSE06's included, are at r²SCAN's structure.", "A wider search in r²SCAN has since found a lower form at this site and charge."], "nuclei": [{"nucleus": "¹⁷O of atom 118", "is": "the most changed O within 4 Å", "neighbours_(and_how_many_O_each_metal_has)": "Ga at 1.85 Å (5 O), In at 2.05 Å (5 O), In at 2.12 Å (5 O)", "from_the_defect_Å": 2.39, "in_the_perfect_film": "Ga at 1.92 Å (6 O), In at 2.13 Å (6 O), In at 2.20 Å (6 O), In at 2.23 Å (5 O)", "moved_from_there_Å": 0.45, "in_the_perfect_film_in_r²SCAN": {"C_Q_MHz": 1.61, "η": 0.9}, "C_Q_MHz": {"r²SCAN": 4.42, "LAK": 4.16, "HSE06": 4.59}, "η": {"r²SCAN": 0.23, "LAK": 0.27, "HSE06": 0.2}}, {"nucleus": "⁷¹Ga of atom 63", "is": "the most changed metal within 4 Å", "neighbours": "O at 1.85, 1.87, 1.90, 2.00 and 2.03 Å; nearest metal Ga at 2.92 Å", "from_the_defect_Å": 2.24, "in_the_perfect_film": "O at 1.92, 1.97, 1.98, 1.99, 2.04 and 2.05 Å; nearest metal Ga at 3.00 Å", "moved_from_there_Å": 0.28, "in_the_perfect_film_in_r²SCAN": {"C_Q_MHz": 12.3, "η": 0.45}, "C_Q_MHz": {"r²SCAN": -16.6, "LAK": -16.8, "HSE06": -17.2}, "η": {"r²SCAN": 0.49, "LAK": 0.49, "HSE06": 0.49}}], "other_atoms_within_4_Å": {"columns": "the atom (and its neighbours), its distance from the defect in Å, C_Q in MHz in the perfect film in r²SCAN, the same here in r²SCAN, LAK and HSE06, and η here in r²SCAN", "rows": ["O 90 (In3) 2.20 6.67 3.44 3.13 3.68 0.52", "In 11 (5 O, was 6 O) 2.23 145 324 320 338 0.17", "O 73 (In2Ga2) 2.28 -2.61 2.20 2.08 2.28 0.25", "In 26 (5 O, was 6 O) 2.33 -152 -177 -176 -188 0.97", "In 17 (5 O, was 6 O) 2.52 -248 330 328 345 0.39", "O 99 (In4) 2.63 2.62 2.19 2.17 2.24 0.81", "O 91 (In3Ga) 2.73 -2.35 2.13 1.96 2.24 0.43", "O 87 (In4) 2.83 -2.01 2.21 2.05 2.31 0.83", "O 113 (In4) 2.96 2.76 2.91 2.67 3.10 0.80", "O 105 (In3) 3.05 4.92 4.10 3.60 4.47 0.83", "In 13 (6 O, was 5 O) 3.26 307 -221 -220 -232 0.97", "O 164 (In2Ga2) 3.42 1.06 -1.12 -1.01 -1.22 0.59", "In 42 (6 O) 3.71 148 188 187 197 0.71", "O 82 (In3) 3.73 4.28 3.94 3.56 4.18 0.55", "Ga 69 (4 O) 3.81 -14.4 13.3 13.3 13.7 0.83", "O 144 (In4) 3.89 -1.95 -1.62 -1.66 -1.58 0.72", "O 93 (In2Ga) 3.99 -3.49 3.73 3.44 3.92 0.68", "O 111 (In3) 3.99 4.60 5.03 4.57 5.35 0.62"]}, "run_times": ["r²SCAN ground state, with core levels and field gradients, in VASP, 2 runs (179 to 180 atoms): 755 to 853 s each on 16 vCPUs (AMD EPYC, Intel Xeon).", "LAK ground state, with core levels and field gradients, in VASP (179 atoms): 777 s on 16 vCPUs (AMD EPYC).", "HSE06 ground state, with core levels and field gradients, in VASP (179 atoms): 2,672 s on 16 vCPUs (AMD EPYC)."]}